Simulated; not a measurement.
{"formula": "Li2Cu2TeO6", "space_group": "C2/m", "property": "electronic permittivity and Born charges", "method": {"name": "HSE06 perturbation theory, with the ions held, on the structure from r²SCAN, in its magnetic order and averaged over that order's domains", "program": "dft", "known_error": "In our tests of HSE06 on 15 magnetic insulators, beside four in which it gave no value or didn't finish, the electronic permittivity was typically 6% from the measured one, and no crystal's mean error was much over 10%, except in two compounds of Eu, whose values were 20 and 51% too high."}, "notes": ["The indices and the reflectance, at normal incidence, hold well below the gap and above the vibrations, and the polarisability is by Clausius and Mossotti's relation. A single permittivity is a mean over directions, and the single index and the reflectance follow from the mean electronic permittivity. The principal indices are listed lowest first, and the birefringence is their spread.", "Tensors have x along a and y in the plane of a and b, and a Born tensor is that of the atom at its site's listed position, with a row for each direction of the field. An element's sites are numbered in the structure's order.", "The structure's stability wasn't tested in HSE06.", "The values leave out spin–orbit coupling.", "The remaining notes are on the crystal's structure and ground state.", "r²SCAN can choose the wrong magnetic order, or give one to a crystal that really has none."], "caution": "The crystal's structure or ground state is in some doubt; see the notes after the results.", "structure": {"cell": {"a": 5.685, "b": 8.59, "c": 5.356, "beta": 115.76}, "sites": [["Li", "4g", 0, 0.1999, 0], ["Cu", "4h", 0, 0.3366, 0.5], ["Te", "2c", 0, 0, 0.5], ["O", "4i", 0.2374, 0, 0.3202], ["O", "8j", 0.1936, 0.1662, 0.7444]], "relaxed_in": "r²SCAN", "starting_structure": "a calculated one from the Materials Project"}, "values": {"electronic_permittivity": 3.6, "refractive_index": 1.9, "principal_refractive_indices": [1.7, 1.898, 2.078], "birefringence": 0.378, "reflectance_below_the_gap": 0.096, "electronic_polarisability_Å3_per_formula_unit": 13.1, "electronic_permittivity_tensor": [[3.6, 0, 0.06], [0, 4.32, 0], [0.06, 0, 2.9]], "born_charges_e": [{"site": "Li", "mean": 1.22, "tensor": [[1.07, 0, 0.06], [0, 1.05, 0], [0.01, 0, 1.54]]}, {"site": "Cu", "mean": 1.88, "tensor": [[2.03, 0, 0.18], [0, 2.56, 0], [0.09, 0, 1.04]]}, {"site": "Te", "mean": 4.79, "tensor": [[5.49, 0, -0.65], [0, 5.84, 0], [-0.06, 0, 3.04]]}, {"site": "O1", "mean": -1.89, "tensor": [[-2.46, 0, 0.05], [0, -2.09, 0], [0.06, 0, -1.13]]}, {"site": "O2", "mean": -1.8, "tensor": [[-1.69, -0.19, 0.02], [-0.16, -2.22, -0.12], [-0.07, -0.2, -1.49]]}]}, "ground_state": {"method": "r²SCAN", "program": "dft", "energy_above_hull_meV_per_atom": 16, "magnetic_order": "antiferromagnetic"}, "notes_on_the_results": {"notes": ["The remaining notes are on the crystal's structure and ground state.", "Without a U, the gap in r²SCAN of a compound with moments on an open d shell can be several times too narrow."]}, "run_times": {"this_property": ["HSE06 single point (22 atoms, 24 k-points, spin-polarised): 50 s on 16 vCPUs (Intel Xeon).", "HSE06 DFPT permittivity and Born charges with their ground state (22 atoms, 24 k-points, further k-points of its own for the field's response, spin-polarised): 5.6 min on 32 vCPUs (Intel Xeon).", "Together these used 3.2 vCPU-hours."]}}